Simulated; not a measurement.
{"formula": "KO2", "space_group": "I4/mmm", "property": "relaxed structure and ground state", "method": {"name": "BLYP", "program": "dft", "in_general": "The crystal is relaxed with density functional theory in a plane-wave PAW code, using BLYP, a GGA functional, with spin. DFT starts from a learned potential's guess (PET-MAD or PET-OMat) where that lies near the starting structure, and from the starting structure too where the guess goes far. A few collinear magnetic orders are tried wherever a moment survives, and the relaxation keeps the starting symmetry unless such an order lowers it. All this is at 0 K, for perfectly ordered crystals, without zero-point energy, spin–orbit coupling, a Hubbard U or long-range dispersion forces.", "caveats": ["The ground state's runs didn't search the filling of the open d or f shell, so a state of lower energy, perhaps with a gap, may have been missed."]}, "values": {"volume_Å3_per_atom": 18.34, "density_g_per_cm3": 2.15, "formation_energy_eV_per_atom": -0.916, "band_gap_eV": 0.0, "magnetic_order": "ferromagnetic", "net_spin_moment_μB_per_formula_unit": 1.0, "largest_atomic_spin_moment_μB": 0.33}, "structure": {"cell": {"a": 4.014, "c": 6.832}, "sites": [["K", "2a", 0, 0, 0], ["O", "4e", 0, 0, 0.4005]], "relaxed_in": "BLYP", "starting_structure": "a measured one from the Crystallography Open Database", "before_relaxation": {"space_group": "I4/mmm", "cell": {"a": 4.033, "c": 6.699}, "sites": [["K", "2a", 0, 0, 0], ["O", "4e", 0, 0, 0.4045]]}}, "measured": ["Measured at an unlisted temperature: a = 4.033 Å and c = 6.699 Å (Abrahams and Kalnajs, Acta Crystallographica 8, 503, 1955; COD 2310803). The relaxed volume is 1.0% larger. In the measured cell, the relaxed fractional coordinates put every atom within 0.03 Å of its measured place."], "notes_on_the_results": {"notes": ["Relaxed KO₂: space group I4/mmm, 3 atoms in the primitive cell, 18.34 Å³ per atom, 2.15 g/cm³", "Neighbours: K has 10 O (2 at 2.74 and 8 at 2.92 Å). O has 1 O at 1.36 Å and 5 K (1 at 2.74 and 4 at 2.92 Å).", "Formation energy: −0.916 eV per atom, from bcc K (space group Im-3m) and O₂ molecules.", "Magnetism: ferromagnetic, with a net moment of 1.00 μB per formula unit (μ₀M = 0.212 T). The moments within atomic spheres, whose radii are about 0.4 of each atom's shortest bond and so grow with it, are O 0.33 μB.", "This is the lowest state found from six collinear starts. On the structure relaxed from parallel spins, rougher runs with fewer k-points give the states these energies in meV per O, by the share of O–O pairs that are opposed: parallel, 0; 1/4 at 3.50 Å and half at 4.01 Å, +12.2; half at 3.50 Å and half at 4.01 Å, +18.0; half at 3.50 Å and all at 4.01 Å, +33. With each relaxed and with the full k-points, the best other state of short period lies 14.3 meV per O higher. An order that turns over less often, as with two layers up and two down, or unevenly, as with one spin in four, lies closer to parallel spins, at +12.1 meV per O with the full k-points, but isn't counted as the best other state. The list leaves out further states, from +42 up.", "Band gap (BLYP): none, so it is a metal. The density of states at the Fermi level, averaged over about 0.1 eV, is 0.93 per eV per atom. Its spin polarisation is 100%, in favour of the minority spin. It is a half-metal: the majority spin has a gap of 4.62 eV, with the Fermi level 0.72 eV above the gap's lower edge. But its O₂ or O₃ groups have unpaired electrons, which BLYP spreads into a band. The superoxides of K, Rb and Cs are really insulators (Kováčik et al., 2012, arXiv:1206.1423), and this crystal may well be one too."]}, "run_times": {"this_calculation": ["BLYP single point, 10 runs: from 2 s (3 atoms, 7×7×7 k-mesh, light settings) to 15 s (12 atoms, 128 k-points, spin-polarised, light settings) on 4 vCPUs, summing to 44 s.", "BLYP single point, 2 runs (spin-polarised): 8 s (6 atoms, 2,304 k-points) and 13 s (12 atoms, 1,152 k-points) on 16 vCPUs (AMD EPYC).", "BLYP relaxation (3 atoms, 800 k-points, spin-polarised, 7 steps): 14 s on 4 vCPUs (Intel Xeon).", "BLYP relaxation, 3 runs (spin-polarised): from 5 s (6 atoms, 375 k-points, 6 steps) to 12 s (3 atoms, 3,888 k-points, 4 steps) on 16 vCPUs, summing to 23 s.", "BLYP single point with band energies, 3 runs (3 atoms, 4,608 k-points, spin-polarised): from 18 s (bands at 15 k-points) to 23 s (bands at 336 k-points) on 4 vCPUs (Intel Xeon), summing to 59 s.", "Together these used 20 vCPU-minutes."]}}